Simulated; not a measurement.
{"formula": "Rb2Sb2Se3S", "space_group": "P1", "property": "point defect", "of": {"defect": "Ba on Rb's site", "site": ["Rb", "1a", 0, 0, 0]}, "method": {"name": "r²SCAN+rVV10 supercell at one k-point, searched from several starting structures in PBEsol, corrected for its size, and set against HSE06's band edges", "program": "VASP 6.6.1, with our DFT code for the band edges and the permittivity, and pydefect 0.10.1 for the correction"}, "notes": ["Charges from +1 to −1 were calculated, in a supercell of 48 atoms whose images lie 12.6 Å apart. There, at one mean-value k-point, away from Γ, VASP relaxed twelve defect structures with PBEsol, and then, with r²SCAN+rVV10, the best at each charge that the defect held. A relaxation stops, often at its first step in the second functional, once it is predicted to gain under 4 meV more in the first or 8 meV in the second, and that gain is counted. One that runs out of steps may have up to 50 meV left. The size correction (after Kumagai and Oba) uses a static permittivity of 5 to 32 by axis. Of two sites it is on the one that is lowest at a charge of +1, by 0.02 eV in PBEsol. Its other charges were started only there, and on another site its levels may differ.", "Only the nearest neighbours are listed, so longer bonds may be left out.", "The remaining notes are on the crystal's structure and ground state.", "The gap in r²SCAN+rVV10 is typically 20 to 30% too narrow, by our tests."], "caution": "Some of these results are doubtful; see the notes after them.", "values": {"stable_charges": null, "transition_levels": null, "formation_energy_with_fermi_level_at_valence_band_top_eV": null, "formation_energy_with_fermi_level_in_mid_gap_eV": null}, "structure": {"cell": {"a": 6.63, "b": 6.794, "c": 7.117, "alpha": 113.72, "beta": 106.92, "gamma": 93.58}, "sites": [["Rb", "1a", 0, 0, 0], ["Rb", "1a", 0.3137, 0.7146, 0.4805], ["Sb", "1a", 0.5668, 0.44, 0.9929], ["Sb", "1a", 0.7319, 0.2567, 0.4662], ["Se", "1a", 0.3674, 0.2346, 0.5242], ["Se", "1a", 0.8017, 0.6285, 0.4579], ["Se", "1a", 0.9313, 0.4637, 0.9297], ["S", "1a", 0.5105, 0.0928, 0.0101]], "relaxed_in": "r²SCAN+rVV10", "starting_structure": "a calculated one from the Open Quantum Materials Database"}, "ground_state": {"method": "r²SCAN+rVV10", "program": "our DFT code", "energy_above_hull_meV_per_atom": 21, "magnetic_order": "none"}, "notes_on_the_results": {"notes": ["The band edges are HSE06's, by our DFT code, 2.1 eV apart. Aligned by the mean electrostatic potential, HSE06's valence-band top lies 0.22 eV below r²SCAN+rVV10's, and its conduction-band bottom 0.28 eV above r²SCAN+rVV10's, whose gap is 1.64 eV with the supercell's settings. These values leave out spin–orbit coupling, which narrows the ground state's gap by 0.05 eV. Unless it is said below, a deep level stays put while those edges move, so its depth changes by that edge's shift.", "The defect's levels aren't settled, since at a charge of −1 the whole cell rearranged. Started from the same rearrangement, the perfect supercell gains nothing that matters in PBEsol, so the rearrangement is the defect's own, and reaches too far for this cell.", "The study goes on without counting those runs of the defect, so none of the numbers below is settled. As the Fermi level rises through the gap, the defect's charge goes from +1 to 0. (+1/0) is shallow: no deeper state of its electron was found, and a hydrogen-like model with a calculated band mass of 0.5 free-electron masses binds it by roughly 0.06 eV.", "At a charge of +1, it has 2 S at 3.20 to 3.24 Å, 4 Se at 3.29 to 3.34 Å and 1 Sb at 4.07 Å, where Rb had 2 S at 3.37 Å, 4 Se at 3.42 to 3.45 Å and 1 Sb at 4.05 Å.", "Formation energy, not settled: 0.34 eV with the Fermi level in mid-gap (−0.73 eV at the valence-band top and 1.35 eV at the conduction-band bottom), under the conditions of growth that favour the defect most, with chemical potentials, counted from the elements at 0 K, of −4.35 eV for Ba and −2.09 eV for Rb, in equilibrium with elemental Sb, solid RbSbS₂ from the Materials Project, solid RbSbSe₂ from the Materials Project, solid Ba₈Sb₆S₁₇ from the Materials Project and solid RbBaSbSe₃ (structure by analogy). Where the energy is below zero, the defect would form until it had moved the Fermi level. These energies put the crystal 21 meV per atom above its competing phases of other formulas, which is within the functional's error, so it is taken as level with them, which narrows the chemical potentials' range or fixes them.", "At a charge of −1 at least one starting structure didn't settle, or rearranged the whole cell, and is left out. At a charge of −1 the extra electrons spread widely from each of the search's usual starting structures that settled in PBEsol, whose conduction band lies too low. So four distorted starting structures were relaxed again at a k-point where that band lies 0.45 eV higher. The lowest structure that kept those electrons localised is the best at that charge back at the usual k-point, but its distortion reaches too far for this cell. A DX centre isn't ruled out.", "These further numbers aren't settled. A state at a charge of −1 isn't counted, since the whole cell rearranged. If it is counted, then by r²SCAN+rVV10's own states, at +1 and −1, (+1/−1) lies 0.52 eV below the conduction-band bottom."], "on_the_method": {"known_error": "Twenty donors' levels were 0.15 eV from measured ones on average, but the seven deeper than 0.1 eV were 0.4 off and the worst 1.4; formation energies were 0.5 eV off for Schottky and Frenkel pairs, nearly all in halides, and a like calculation of neutral oxygen vacancies was 0.8 eV off."}}, "run_times": {"this_property": ["Our DFT code, r²SCAN single point (8 atoms, 36 k-points): 9 s on 4 vCPUs (Intel Xeon).", "Our DFT code, r²SCAN single point (8 atoms, 150 k-points): 10 s on 16 vCPUs (Intel Xeon).", "Our DFT code, r²SCAN single point with band energies (8 atoms, 36 k-points, bands at 155 k-points): 17 s on 16 vCPUs (Intel Xeon).", "Our DFT code, r²SCAN single point with band energies, 4 runs (8 atoms): from 15 s (36 k-points, bands at 15 k-points) to 26 s (36 k-points, bands at 80 k-points) on 4 vCPUs (Intel Xeon), summing to 81 s.", "Our DFT code, HSE06 single point with band energies (8 atoms, 48 k-points, bands at 3 k-points): 3.4 min on 16 vCPUs (Intel Xeon).", "Our DFT code, r²SCAN DFPT Γ-point phonons, permittivity and Born charges with their ground state (8 atoms, 4×4×4 k-mesh, further k-points of its own for the field's response): 54 s on 16 vCPUs (AMD EPYC).", "pydefect, finite-size charge corrections, 13 runs: 1 to 3 s each on 4 vCPUs (AMD EPYC), summing to 22 s.", "Its runs, timed or not, include those on the perfect crystal, and any on an element, but not those behind its hull of competing phases."]}}